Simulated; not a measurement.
{"material": "amorphous Ta₆₀La₂₃Al₁₇ oxide", "family": "optical oxide films and glasses", "design": {"base": "Ta", "second": "Al", "second_percent": 17, "third": "La", "third_percent": 23, "fourth": null, "fourth_percent": 0}, "nominal_atomic_percent": {"Al": 5.48, "La": 7.42, "O": 67.74, "Ta": 19.35}, "method": "One cell of this glass, which learned potentials quenched from the melt and DFT then relaxed. One cell's values scatter about the glass's. Springs kept the hot anions from pairing. So fast a quench leaves more disorder than a real glass has, and the composition may really crystallise or unmix. VASP then calculated the cells in r²SCAN+rVV10 at one k-point, without spin. A cell counts as relaxed if no force is over 0.15 eV/Å. A learned potential proposes how the ions follow a strain or a field, and directions in which it slides are pinned. That can leave one cell's modulus a fifth too high. The moduli are Voigt's averages, an upper bound. Neighbours are counted within 1.32 times the cation's usual distance to its three nearest anions, and their means are over the cations. The mean bond length averages each kind of bond's median. The formation energy is from the elements' crystals and molecules, whose runs had their own cutoff and k-meshes, with no correction. The electrons' responses are plain r²SCAN's. The spectrum is of independent electrons on a finer mesh, with the empty bands raised by HSE06's shift. Tauc's line is fitted where α is 30,000 to 200,000 per cm, and no gap is given where it ends well below the cells' lowest transitions. The index is at 633 nm, from ε∞ in a finite field, with that spectrum's dispersion.", "check_against_measurements": {"summary": "Against measurements on dense films and bulk glasses of oxides and oxynitrides, this method's mean error, and its root-mean-square error in a change, were: density 1% low and 5% (45 cases); Young's modulus 18% low and 21% (29 cases); index 1% high and 3% (34 cases); dielectric constant κ 3% low and 37% (76 cases); Tauc gap 13% low and 23% (31 cases, and 1 with no value). Over amorphous materials of all sorts, they were 1% high and 2% for 50 bond lengths, and 1% high and 13% for 53 coordination numbers. No formation energy or thermal conductivity was compared.", "properties": {"density": {"bar": "met", "least_change_taken_as_resolved": "12%"}, "Young's modulus": {"bar": "missed, with an error in a change of 21% (23% among films), against a bar of 11% and 64% for predicting no change", "least_change_taken_as_resolved": "26%"}, "refractive index": {"bar": "missed, with an error in a change of 4.1% among films, against a bar of 3.5% and 19% for predicting no change", "least_change_taken_as_resolved": "7%"}, "dielectric constant κ": {"bar": "missed, with an error in a change of 37% (45% among films), against a bar of 15% and 90% for predicting no change", "least_change_taken_as_resolved": "57%"}, "Tauc gap": {"bar": "missed, with an error in a change of 23%, against a bar of 9% and 39% for predicting no change", "least_change_taken_as_resolved": "26%"}, "mean bond length": {"bar": "missed, with an error in a change of 2.7% among films, against a bar of 2% and 22% for predicting no change", "least_change_taken_as_resolved": "4%"}, "mean coordination number": {"bar": "missed, with an error in a change of 13% (15% among films), against a bar of 10% and 69% for predicting no change", "least_change_taken_as_resolved": "17%"}}}, "atoms_in_the_cell": {"Al": 5, "La": 7, "O": 68, "Ta": 20}, "density_g_per_cm3": 7.065, "youngs_modulus_gpa": 87.955, "mean_coordination": 5.969, "mean_bond_length_angstrom": 2.1, "formation_energy_ev_per_atom": -3.232, "static_dielectric_constant": 20.589, "refractive_index": 2.055, "tauc_gap_ev": 4.677, "bulk_modulus_gpa": 87.798, "shear_modulus_gpa": 32.99, "electronic_dielectric_constant": 4.072, "hse06_gap_between_levels_at_gamma_ev": 4.811, "failures": [], "structure_from_the_learned_potential": {"cubic_cell_side_angstrom": 11.147, "positions_angstrom": {"Al": [[4.969, 7.442, 10.857], [0.68, 8.465, 9.567], [6.759, 2.434, 4.615], [4.603, 10.704, 5.275], [5.506, 4.294, 6.599]], "La": [[2.073, 2.064, 5.693], [9.217, 3.376, 6.435], [2.076, 10.512, 0.548], [5.914, 10.84, 10.798], [0.411, 2.565, 0.598], [2.46, 5.339, 8.418], [0.412, 6.525, 0.946]], "O": [[5.584, 11.113, 6.652], [7.661, 7.241, 1.722], [8.056, 10.261, 8.029], [4.475, 8.947, 0.527], [4.229, 5.528, 6.63], [2.277, 1.431, 1.902], [10.833, 10.622, 3.233], [2.773, 3.104, 7.65], [7.114, 5.142, 6.401], [2.942, 3.286, 3.856], [5.409, 3.109, 5.402], [1.943, 9.633, 9.148], [8.262, 3.29, 4.051], [8.243, 9.932, 0.266], [9.736, 3.201, 2.008], [6.62, 7.93, 10.409], [10.959, 7.99, 4.103], [4.619, 0.134, 1.748], [0.934, 5.5, 4.246], [4.259, 3.255, 1.529], [0.908, 4.146, 2.334], [5.72, 3.936, 10.515], [3.059, 6.8, 4.271], [4.728, 5.112, 3.441], [8.494, 9.424, 3.244], [10.052, 6.714, 7.434], [10.278, 9.063, 8.967], [8.902, 7.893, 5.42], [8.401, 2.064, 8.237], [2.715, 9.428, 2.73], [2.783, 5.609, 1.506], [6.197, 2.03, 2.975], [7.468, 6.537, 4.024], [7.657, 2.404, 0.107], [0.724, 6.702, 9.387], [5.469, 10.018, 3.974], [1.197, 1.44, 9.759], [7.126, 4.482, 1.908], [5.207, 7.653, 2.839], [1.691, 6.487, 6.434], [9.85, 5.343, 5.18], [9.424, 6.847, 10.413], [5.962, 3.579, 8.102], [3.034, 0.505, 7.674], [9.9, 5.952, 2.616], [3.889, 6.235, 10.108], [5.367, 6.113, 0.853], [4.892, 9.693, 9.037], [3.786, 0.898, 4.44], [7.644, 1.502, 5.844], [9.607, 10.428, 6.073], [8.458, 0.823, 2.139], [5.569, 7.604, 5.757], [7.739, 7.791, 7.63], [3.313, 7.764, 7.838], [10.867, 0.176, 0.712], [3.799, 0.791, 10.378], [11.005, 2.95, 4.845], [8.498, 4.51, 9.095], [11.082, 4.318, 7.87], [2.888, 3.617, 10.255], [0.127, 8.615, 6.478], [3.574, 9.384, 5.985], [10.981, 4.605, 10.649], [1.213, 11.07, 5.53], [6.291, 1.219, 9.106], [9.881, 8.374, 1.526], [1.004, 8.549, 0.138]], "Ta": [[3.658, 7.27, 5.983], [10.237, 5.434, 9.1], [9.54, 10.523, 1.785], [2.67, 5.083, 3.312], [6.13, 5.977, 2.636], [4.212, 4.583, 0.162], [11.138, 6.736, 5.706], [8.269, 8.017, 0.13], [7.831, 2.727, 2.011], [3.943, 1.739, 2.664], [7.147, 0.612, 7.475], [9.366, 8.872, 7.374], [10.508, 4.263, 3.534], [4.5, 9.345, 2.523], [7.185, 3.108, 9.433], [9.028, 7.662, 3.298], [11.051, 9.975, 4.99], [3.425, 9.744, 8.004], [2.844, 1.829, 9.144], [7.274, 6.938, 6.018]]}}, "structure_relaxed_by_dft": {"cubic_cell_side_angstrom": 11.097, "positions_angstrom": {"Al": [[4.967, 7.682, 10.555], [0.702, 8.43, 9.441], [6.628, 2.312, 4.584], [4.545, 10.675, 5.325], [5.43, 4.231, 6.579]], "La": [[2.034, 2.061, 5.673], [9.144, 3.28, 6.351], [2.169, 10.451, 0.537], [5.992, 10.872, 10.875], [0.402, 2.509, 0.596], [2.478, 5.327, 8.362], [0.438, 6.484, 0.866]], "O": [[5.37, 10.779, 6.897], [7.669, 7.282, 1.699], [7.96, 10.165, 8.113], [4.627, 8.991, 0.665], [4.177, 5.473, 6.521], [2.264, 1.452, 1.843], [10.749, 10.633, 3.326], [2.749, 3.1, 7.579], [7.055, 5.027, 6.362], [2.928, 3.288, 3.829], [5.32, 2.991, 5.436], [1.906, 9.607, 8.926], [8.122, 3.164, 4.053], [8.245, 9.933, 0.308], [9.662, 3.246, 1.982], [6.731, 7.895, 10.315], [10.947, 7.956, 4.126], [4.621, 0.203, 1.773], [0.931, 5.447, 4.237], [4.207, 3.315, 1.468], [0.943, 4.175, 2.264], [5.853, 4.144, 10.524], [2.994, 6.797, 4.176], [4.713, 5.126, 3.348], [8.456, 9.392, 3.248], [9.93, 6.649, 7.419], [10.142, 8.941, 9.038], [8.883, 7.828, 5.413], [8.255, 1.999, 8.117], [2.733, 9.447, 2.75], [2.791, 5.667, 1.432], [6.076, 2.07, 2.917], [7.462, 6.501, 3.984], [7.476, 2.296, 0.11], [0.72, 6.665, 9.263], [5.528, 10.1, 4.051], [1.263, 1.484, 9.728], [7.11, 4.516, 1.864], [5.237, 7.703, 2.986], [1.688, 6.475, 6.382], [9.772, 5.296, 5.13], [9.431, 6.669, 10.428], [5.773, 3.568, 8.135], [3.054, 0.513, 7.647], [9.886, 5.95, 2.576], [3.899, 6.314, 9.997], [5.341, 6.318, 0.805], [4.749, 9.23, 9.301], [3.744, 0.901, 4.437], [7.407, 1.233, 5.745], [9.515, 10.368, 6.146], [8.427, 0.857, 2.138], [5.551, 7.543, 5.72], [7.64, 7.725, 7.586], [3.315, 7.721, 7.751], [10.885, 0.148, 0.75], [3.832, 0.709, 10.303], [10.921, 2.896, 4.76], [8.476, 4.392, 9.043], [10.984, 4.27, 7.694], [3.078, 3.645, 10.124], [0.079, 8.54, 6.535], [3.505, 9.309, 5.912], [11.086, 4.516, 10.488], [1.176, 11.016, 5.631], [6.169, 1.211, 9.066], [9.913, 8.378, 1.522], [1.097, 8.496, 0.051]], "Ta": [[3.63, 7.238, 5.897], [10.195, 5.353, 9.016], [9.525, 10.495, 1.816], [2.683, 5.095, 3.238], [6.106, 6.062, 2.544], [4.256, 4.73, 0.143], [11.065, 6.68, 5.692], [8.344, 8.0, 0.094], [7.757, 2.751, 2.015], [3.91, 1.828, 2.66], [7.046, 0.522, 7.466], [9.271, 8.784, 7.395], [10.503, 4.274, 3.487], [4.537, 9.396, 2.603], [7.068, 3.09, 9.405], [9.009, 7.634, 3.293], [10.977, 9.921, 5.055], [3.522, 9.672, 7.971], [2.919, 1.842, 9.09], [7.24, 6.835, 5.968]]}}, "run_times": ["melt and quench on the learned potential PET-MAD-S 1.6 (with VASP's single points, to correct its pressure), 6 runs (99 to 100 atoms): 6,842 to 8,687 s each on 4 vCPUs (AMD EPYC).", "r²SCAN+rVV10 relaxation in VASP, 6 runs (99 to 100 atoms): 791 to 4,302 s each on 16 vCPUs (AMD EPYC, Intel Xeon).", "r²SCAN response to a field in VASP, 4 runs (99 to 100 atoms): 2,914 to 3,798 s each on 16 vCPUs (AMD EPYC).", "r²SCAN+rVV10 force constants in VASP, 4 runs (99 to 100 atoms): 870 to 976 s each on 16 vCPUs (AMD EPYC).", "r²SCAN+rVV10 elastic constants in VASP, 6 runs (99 to 100 atoms): 927 to 4,276 s each on 16 vCPUs (AMD EPYC, Intel Xeon).", "HSE06 levels in VASP, 4 runs (99 to 100 atoms): 320 to 393 s each on 16 vCPUs (AMD EPYC).", "r²SCAN optical spectrum in VASP, 4 runs (99 to 100 atoms): 644 to 1,413 s each on 16 vCPUs (AMD EPYC, Intel Xeon)."]}